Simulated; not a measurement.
{"formula": "NbFePd6", "space_group": "P4/mmm", "property": "Bader charges", "method": {"name": "r²SCAN, with Bader's analysis of the density", "program": "our DFT code", "known_error": "In our tests on over 100 crystals, our DFT code's and VASP's mean charges of an element differed by 0.01 e in the median, and by about 0.3 e at most, in perchlorates, where our DFT code's match a calculation with all the electrons."}, "notes": ["Sites are numbered by element in the order of the structure's list, and are given only where an element's atoms differ by 0.05 e or more.", "A Bader charge is not an oxidation state: in a salt it's usually smaller, and in an alloy it also counts how the atoms share the space.", "Our own script averages the atoms' charges, and gives any maximum of the density on a bond between two like atoms of a non-metal or metalloid to those atoms.", "Electrons between the atoms, as in an electride, count as an atom's unless the density has a maximum there.", "The remaining notes are on the crystal's structure and ground state.", "r²SCAN can give a metal moments that are too large, or that the real one lacks, and can choose the wrong order."], "caution": "The crystal's structure or ground state is in some doubt; see the notes after the results.", "values": {"mean_charges_e": {"Nb": 1.54, "Fe": 0.79, "Pd": -0.39}, "charges_of_unlike_sites_e": {"Pd1": -0.46, "Pd2": -0.32, "Pd3": -0.39}, "mean_basin_volumes_Å3": {"Nb": 12.5, "Fe": 11.3, "Pd": 15.9}}, "structure": {"cell": {"a": 3.912, "c": 7.767}, "sites": [["Nb", "1a", 0, 0, 0], ["Fe", "1b", 0, 0, 0.5], ["Pd", "1c", 0.5, 0.5, 0], ["Pd", "1d", 0.5, 0.5, 0.5], ["Pd", "4i", 0, 0.5, 0.249]], "relaxed_in": "r²SCAN", "starting_structure": "a calculated one from the Alexandria database"}, "ground_state": {"method": "r²SCAN", "program": "our DFT code", "energy_above_hull_meV_per_atom": 0, "magnetic_order": "antiferromagnetic"}, "notes_on_the_results": {"notes": ["The remaining notes are on the crystal's structure and ground state.", "In its magnetic order, a distortion strains the crystal by up to 0.3%, which is averaged out in the structure that is given."]}, "run_times": {"this_property": ["Our DFT code, r²SCAN single point with Bader charges (16 atoms, 400 k-points, spin-polarised): 49 s on 16 vCPUs (AMD EPYC)."]}}